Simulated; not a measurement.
{"formula": "CrCo2Zn2", "space_group": "I4/mmm", "property": "magnetic ground state among collinear orders", "method": {"name": "r²SCAN", "program": "dft", "known_error": "On metals of V to Ni other than oxides and halides in our tests, it told rightly whether a magnet has a net moment or is an antiferromagnet in 82 of 96, made strong magnets' net moments 14% too large on average, and gave moments to 13 of 22 that have no magnetic order. Its competing phases and elements may have used any of our builds. Put on one zero, their energies agreed within 0.13 meV per atom in nine of ten, but about one magnetic run in fifty ended in another state."}, "notes": ["The moments are spins alone, and a site's is that within a sphere whose radius is about 0.4 of its atom's shortest bond.", "r²SCAN puts the magnetic metals Cr, Fe and Co too low in energy beside many of their compounds, so one that has been made can seem unstable, most of all where that element is among its competing phases.", "Plain r²SCAN's moments in the antiferromagnetic metals that we tested were about right where the measured ones are large, but 1 to 2 μB too high where those are about 2 μB or less. Plain r²SCAN also gives moments, small or large, to many metals that have no magnetic order."], "caution": "Some of these results are doubtful; see the notes after them.", "structure": {"cell": {"a": 2.872, "c": 14.521}, "sites": [["Cr", "2a", 0, 0, 0], ["Co", "4e", 0, 0, 0.4075], ["Zn", "4e", 0, 0, 0.1916]], "relaxed_in": "r²SCAN", "starting_structure": "a calculated one from the Alexandria database"}, "values": {"magnetic_order": "antiferromagnetic", "kind_of_order_is_decided_in_this_method": true, "net_moment_μB_per_formula_unit": 0.0, "site_moments_μB": {"Cr": [1.37, -1.37], "Co": [1.24, -1.24]}, "list_of_orders": [{"order": "the ground state's order (spins opposed in none of the Co–Cr pairs at 2.43 Å, none of the Co–Co pairs at 2.69 Å and all at 5.00 Å)", "energy_meV_per_magnetic_atom": -36}, {"order": "parallel spins", "energy_meV_per_magnetic_atom": 0}, {"order": "spins opposed in half of the Co–Cr pairs at 2.43 Å, all of the Co–Co pairs at 2.69 Å and all at 5.00 Å", "energy_meV_per_magnetic_atom": 16.8}, {"order": "Co opposed to Cr (spins opposed in all of the Co–Cr pairs at 2.43 Å, none of the Co–Co pairs at 2.69 Å and none at 5.00 Å) (1.9 μB on Cr and 0.9 μB on Co)", "energy_meV_per_magnetic_atom": 138}]}, "ground_state": {"method": "r²SCAN", "program": "dft", "energy_above_hull_meV_per_atom": 133}, "notes_on_the_results": {"notes": ["By their coarse meshes of k-points, the list's energies can be several meV off.", "Spins are parallel out to 4.87 Å, and opposed in all of the Co–Co pairs at 5.00 Å and in none at 5.74 Å. The spins form (001) layers 1.3 to 4.6 Å apart, three up and three down.", "This is the lowest state found from 28 collinear starts. The list's distances and energies, per Cr or Co atom, are from rougher runs with fewer k-points, on one structure close to the final one. With the two compared states relaxed and with the full k-points, this state lies 30 meV per Cr or Co atom below parallel spins. The list leaves out further states, from +45 up."]}}